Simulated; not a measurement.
{"formula": "GaCr2Se4", "space_group": "Fd-3m", "property": "optical response and colour of a metal", "method": {"name": "r²SCAN", "program": "dft", "known_error": "In our tests on 21 metals, its reflectance near 633 nm missed the measured one by 4 percentage points in the median, but by 19 to 28 in copper, TiN and AuAl₂, and in an earlier test by 38 in VN."}, "notes": ["The spectrum is that of independent particles, without local fields or spin–orbit coupling. The free electrons' damping isn't calculated, but taken as 0.1 eV. The transitions between bands are smeared by 0.1 eV, and their lifetimes, which would smooth peaks and dips, are left out.", "A reflectance is a flat surface's at normal incidence, and the colour is that of its mirror reflection in daylight. They and ε are means over polarisations. The film is free-standing and has that mean ε, and the sunlight is AM1.5G. The sphere is far smaller than the wavelength, and a value for a range is a mean over photon energy. The dip is the lowest clear local minimum from 390 to 750 nm, and its place is only rough.", "These are the figures of the magnetic order that is given, and can change much with that order. The plasma energy and colour can be far off if the moments are false.", "The lowest plasmon is taken as the first energy at which ε₁ rises through zero with an ε₂ under 2, or under 5 if that zero is sharp. The strongest peak of energy loss can lie far higher. Over 8 eV ε₁ often grazes zero, so the plasmon can be many eV wide, and another zero could have counted. Its energy hasn't been tested against measurement.", "The remaining notes are on the crystal's structure and ground state.", "Without a U, r²SCAN can turn an insulating sulfide or selenide with moments into a metal, as r²SCAN did GaV₄S₈ in our tests, though most such metals had no gap in HSE06 either.", "r²SCAN can give a metal moments that are too large, or that the real one lacks, and can choose the wrong order."], "structure": {"origin_choice": 2, "cell": {"a": 10.647}, "sites": [["Ga", "8a", 0.125, 0.125, 0.125], ["Cr", "16d", 0.5, 0.5, 0.5], ["Se", "32e", 0.2591, 0.2591, 0.2591]], "relaxed_in": "r²SCAN", "starting_structure": "a calculated one from the Alexandria database"}, "values": {"unscreened_plasma_energy_of_free_electrons_eV": 2.32, "lowest_plasmon_eV": 18.78, "interband_onset_eV": null, "reflectance_percent": {"450 nm": 25, "550 nm": 29, "633 nm": 28, "650 nm": 27}, "permittivity_at_633_nm": {"ε1": 8.8, "ε2": 4.7}, "dip_in_reflectance": {"wavelength_nm": 450, "reflectance_percent": 25}, "interband_ε2": {"0.5 eV": 20, "0.75 eV": 9.9, "1 eV": 9.4, "1.25 eV": 3.3, "1.5 eV": 2.8, "2 eV": 5.0, "3 eV": 4.9, "5 eV": 7.1}, "colour_CIELAB": {"L*": 62, "a*": -5, "b*": 4, "C*": 7}, "sunlight_absorbed_by_an_opaque_piece_percent": 69, "daylight_through_a_10_nm_film_percent": 51, "absorption_of_a_small_sphere_in_water_um2_per_um3": {"400 to 700 nm": 9.5, "700 to 1350 nm": 8.8}, "mean_interband_ε2_from_800_to_2500_nm": 8.1}, "ground_state": {"method": "r²SCAN", "program": "dft", "energy_above_hull_meV_per_atom": 26, "magnetic_order": "ferromagnetic"}, "notes_on_the_results": {"notes": ["The mean ε₁ first rises through zero at 0.87 eV, but with an ε₂ of 10 that is too damped to count as a plasmon. The lowest zero that is sharp, or has little loss, is the plasmon at 18.78 eV.", "Up to 8 eV, the mean ε₂ of the transitions between bands has local peaks of 8.8 at 2.5 eV and 10 at 3.8 eV. It is already over 1 at 0.3 eV, the lowest energy that is looked at, so no onset is given. A clear window, in which it stays under 1 just above the plasmon, is looked for only where the plasmon lies under 5 eV.", "Between 0.5 and 5 eV, a small sphere of it in water absorbs with its most prominent peak at 1.20 eV, where its cross-section for each volume is 19 μm² per μm³ and ε is −0.36 + 4.8i. By 5 eV that cross-section has risen further, to 49. The sphere's plasmon needs ε₁ near −3.5 and a small ε₂."]}, "run_times": {"this_property": ["r²SCAN single point with independent-particle optics (14 atoms, 7×7×7 k-mesh, 220 bands, k·p interpolation between the k-points, spin-polarised): 64 s on 16 vCPUs (AMD EPYC)."]}}